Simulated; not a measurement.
{"formula": "Hf3Cu2Ga4", "space_group": "C2/m", "property": "orbital make-up of the electronic states", "method": {"name": "r²SCAN, with Löwdin's projections of the states", "program": "our DFT code", "known_error": "In our tests on 61 crystals, our DFT code and VASP agreed within 0.05 eV on a centre and 1 point on a share nine times in ten, but another choice of orbitals often changes a share by 10 to 60% of itself, and typically moves a centre by 0.1 eV, or by 0.3 for an early metal's d and 0.7 for a metal's p."}, "notes": ["Our DFT code projects the states on free atoms' orbitals, made orthogonal by Löwdin's method, and our own script averages over energy, so counts and shares are approximate.", "A shell's centre is the mean energy of the middle 80% of its filled states, over all its element's atoms, and its marks are the means around their 10% and 90% points. Its count includes its share of the bonds, so a formally empty shell has one too.", "Energies are from the Fermi level, and states are counted down to −12 eV, or −17 for Hf 5d, Ga 4s and Ga 4p. A shell may have gaps between its marks, so its centre is a mean and needn't be a level. Weight in a distant band can pull a mark far out, and the centre too.", "Densities of states are of both spins, and are converged to about 5%, except beside narrow peaks and in dips. Those at the Fermi level are averaged over about 0.1 eV, so beside a steep edge they take in its tail.", "The rest of the states lies in shells that aren't named, such as most elements' outer s, or in no orbital, as between the atoms. Most metals' empty p shells aren't projected on, so their neighbours' counts and shares take in part of that weight.", "These states are calculated without spin–orbit coupling, which would split Hf 5d."], "structure": {"cell": {"a": 9.673, "b": 4.205, "c": 7.933, "beta": 114.88}, "sites": [["Hf", "2a", 0, 0, 0], ["Hf", "4i", 0.343, 0, 0.3265], ["Cu", "4i", 0.3667, 0, 0.6984], ["Ga", "4i", 0.072, 0, 0.397], ["Ga", "4i", 0.2855, 0, 0.9423]], "relaxed_in": "r²SCAN", "starting_structure": "a calculated one from the Alexandria database"}, "values": {"filled_shells": {"Hf 5d": {"electrons_per_atom": 3.2, "centre_eV": -2.4, "lower_mark_eV": -6.6, "upper_mark_eV": -0.4}, "Cu 3d": {"electrons_per_atom": 9.6, "centre_eV": -3.57, "lower_mark_eV": -4.3, "upper_mark_eV": -2.5}, "Ga 4s": {"electrons_per_atom": 1.0, "centre_eV": -7.31, "lower_mark_eV": -9.8, "upper_mark_eV": -3.1}, "Ga 4p": {"electrons_per_atom": 2.5, "centre_eV": -3.33, "lower_mark_eV": -7.5, "upper_mark_eV": -0.9}}, "states_at_the_fermi_level_per_eV_per_atom": 0.37, "mean_states_per_eV_per_atom_in_ranges_from_the_fermi_level": {"−1.5 to 0 eV": 0.53, "−0.3 to 0 eV": 0.38, "0 to 0.3 eV": 0.33, "0 to 1.5 eV": 0.3}, "shares_at_the_fermi_level_percent": {"Hf 5d": 64, "Ga 4p": 22, "Cu 3d": 8, "Ga 4s": 1, "the rest": 5}, "states_at_the_fermi_level_per_eV_per_atom_of_its_element": {"Hf 5d": 0.72, "Cu 3d": 0.13, "Ga 4s": 0.009, "Ga 4p": 0.18}}, "ground_state": {"method": "r²SCAN", "program": "our DFT code", "energy_above_hull_meV_per_atom": 13, "magnetic_order": "none"}, "notes_on_the_results": {"notes": ["Within 1.5 eV of the Fermi level the density of states, per eV and atom and averaged over about 0.1 eV, is highest (0.67) at −0.65 eV. Within 1.5 eV of the Fermi level it is lowest (0.17) at +0.75 eV."]}, "run_times": {"this_property": ["Our DFT code, r²SCAN single point with density of states (9 atoms, 10×10×10 k-mesh, 18×18×18 k-mesh for the density of states): 3.3 min on 16 vCPUs (Intel Xeon)."]}}